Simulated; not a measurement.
{"formula": "LiTl3Te2Se6", "space_group": "C2/m", "property": "Bader charges", "method": {"name": "r²SCAN+rVV10, with Bader's analysis of the density", "program": "our DFT code", "known_error": "In our tests on over 100 crystals, our DFT code's and VASP's mean charges of an element differed by 0.01 e in the median, and by about 0.3 e at most, in perchlorates, where our DFT code's match a calculation with all the electrons."}, "notes": ["A Bader charge is not an oxidation state: in a salt it's usually smaller, and in an alloy it also counts how the atoms share the space.", "Our own script averages the atoms' charges, and gives any maximum of the density on a bond between two like atoms of a non-metal or metalloid to those atoms.", "The values leave out spin–orbit coupling.", "The remaining notes are on the crystal's structure and ground state.", "The ground state's two gaps alone don't show whether spin–orbit coupling has inverted the bands.", "With spin–orbit coupling a gap in r²SCAN+rVV10 is usually too narrow, unless the bands are inverted, so it needn't be nearer the real one than the gap without."], "caution": "The crystal's structure or ground state is in some doubt; see the notes after the results.", "values": {"mean_charges_e": {"Li": 0.9, "Tl": 0.54, "Te": 0.88, "Se": -0.71}, "mean_basin_volumes_Å3": {"Li": 4.0, "Tl": 28.9, "Te": 22.9, "Se": 30.8}}, "structure": {"cell": {"a": 7.08, "b": 12.218, "c": 7.776, "beta": 107.12}, "sites": [["Li", "2a", 0, 0, 0], ["Tl", "2d", 0, 0.5, 0.5], ["Tl", "4h", 0, 0.1629, 0.5], ["Te", "4g", 0, 0.3345, 0], ["Se", "4i", 0.2646, 0, 0.8002], ["Se", "8j", 0.2386, 0.1671, 0.2141]], "relaxed_in": "r²SCAN+rVV10", "starting_structure": "a calculated one from the Alexandria database"}, "ground_state": {"method": "r²SCAN+rVV10", "program": "our DFT code", "energy_above_hull_meV_per_atom": 3, "magnetic_order": "none"}, "notes_on_the_results": {"notes": ["The remaining notes are on the crystal's structure and ground state.", "In r²SCAN+rVV10, a gap as narrow as this crystal's is often half the real one, or less."]}, "run_times": {"this_property": ["Our DFT code, r²SCAN+rVV10 single point with Bader charges (12 atoms, 135 k-points): 21 s on 16 vCPUs (Intel Xeon)."]}}